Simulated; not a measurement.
{"formula": "BaCaFe4O8", "space_group": "P-31m", "property": "shifts of the vibrations at Γ with pressure", "method": {"name": "harmonic modes at Γ, from force constants by displacements in r²SCAN+U, in cells with 2% less and more volume, with the shape and atoms relaxed, in the same magnetic order", "program": "The DFT code, with our own scripts for the modes and their slopes", "known_error": "We haven't tested a magnet's slopes against measurement, but in 14 insulators without moments, half of 62 measured slopes, all under 10 cm⁻¹ per GPa, were met within 0.4."}, "notes": ["A Grüneisen parameter is −d ln ν/d ln V, and a slope is that times the frequency over the bulk modulus, both at zero pressure and 0 K.", "In our tests, two codes' Grüneisen parameters differed by up to 0.15 for lines above 170 cm⁻¹, and mostly by up to 0.4 for those from 90 to 150, and none under 90 was compared. For a line near 90 cm⁻¹ that pressure softens fast, they were −5.9 and −4.4.", "Polar modes are taken at their transverse frequencies.", "The remaining notes are on the crystal's structure and ground state.", "In our tests on oxides, the gap in r²SCAN with a U missed measured ones by 0.5 eV on average, and was about as often too wide as too narrow.", "r²SCAN+U can choose the wrong magnetic order, or give one to a crystal that really has none."], "values": {"highest_mode_slope_cm-1_per_GPa": 5.7, "highest_mode_gruneisen_parameter": 0.73, "least_gruneisen_parameter_of_modes_from_50_cm-1": -1.3, "modes": [{"frequency_cm-1": 65, "symmetry": "Eu", "allowed_in": "infrared", "gruneisen_parameter": 3.0, "slope_cm-1_per_GPa": 1.9, "kinetic_energy_and_motion": "Ba 64%, O 25%"}, {"frequency_cm-1": 99, "symmetry": "Eg", "allowed_in": "Raman", "gruneisen_parameter": -0.1, "slope_cm-1_per_GPa": -0.1, "kinetic_energy_and_motion": "Fe 54%, O 46%"}, {"frequency_cm-1": 106, "symmetry": "A2u", "allowed_in": "infrared", "gruneisen_parameter": 2.9, "slope_cm-1_per_GPa": 3.0, "kinetic_energy_and_motion": "Ba 71%, Fe 16%"}, {"frequency_cm-1": 134, "symmetry": "Eu", "allowed_in": "infrared", "gruneisen_parameter": -1.1, "slope_cm-1_per_GPa": -1.4, "kinetic_energy_and_motion": "O 88%"}, {"frequency_cm-1": 136, "symmetry": "A2g", "allowed_in": "neither Raman nor infrared", "gruneisen_parameter": -1.3, "slope_cm-1_per_GPa": -1.7, "kinetic_energy_and_motion": "Fe 87%"}, {"frequency_cm-1": 184, "symmetry": "Eg", "allowed_in": "Raman", "gruneisen_parameter": 1.24, "slope_cm-1_per_GPa": 2.2, "kinetic_energy_and_motion": "O 70%, Fe 30%"}, {"frequency_cm-1": 196, "symmetry": "Eu", "allowed_in": "infrared", "gruneisen_parameter": 1.01, "slope_cm-1_per_GPa": 1.9, "kinetic_energy_and_motion": "Ca 68%, O 25%"}, {"frequency_cm-1": 242, "symmetry": "Eu", "allowed_in": "infrared", "gruneisen_parameter": -0.58, "slope_cm-1_per_GPa": -1.4, "kinetic_energy_and_motion": "O 52%, Fe 45%"}, {"frequency_cm-1": 246, "symmetry": "A2u", "allowed_in": "infrared", "gruneisen_parameter": -0.62, "slope_cm-1_per_GPa": -1.5, "kinetic_energy_and_motion": "O 72%, Fe 24%"}, {"frequency_cm-1": 253, "symmetry": "A1g", "allowed_in": "Raman", "gruneisen_parameter": 0.93, "slope_cm-1_per_GPa": 2.3, "kinetic_energy_and_motion": "O 63%, Fe 37%"}, {"frequency_cm-1": 254, "symmetry": "Eg", "allowed_in": "Raman", "gruneisen_parameter": -0.16, "slope_cm-1_per_GPa": -0.4, "kinetic_energy_and_motion": "O 60%, Fe 40%"}, {"frequency_cm-1": 270, "symmetry": "A2u", "allowed_in": "infrared", "gruneisen_parameter": 2.19, "slope_cm-1_per_GPa": 5.8, "kinetic_energy_and_motion": "Ca 87%"}, {"frequency_cm-1": 285, "symmetry": "Eu", "allowed_in": "infrared", "gruneisen_parameter": 1.7, "slope_cm-1_per_GPa": 4.7, "kinetic_energy_and_motion": "Fe 47%, O 32%, Ca 20%"}, {"frequency_cm-1": 300, "symmetry": "A1u", "allowed_in": "neither Raman nor infrared", "gruneisen_parameter": 0.36, "slope_cm-1_per_GPa": 1.1, "kinetic_energy_and_motion": "Fe 98%"}, {"frequency_cm-1": 316, "symmetry": "Eg", "allowed_in": "Raman", "gruneisen_parameter": 0.25, "slope_cm-1_per_GPa": 0.8, "kinetic_energy_and_motion": "O 70%, Fe 30%"}, {"frequency_cm-1": 359, "symmetry": "A1g", "allowed_in": "Raman", "gruneisen_parameter": 0.35, "slope_cm-1_per_GPa": 1.2, "kinetic_energy_and_motion": "Fe 52%, O 48%"}, {"frequency_cm-1": 494, "symmetry": "A2u", "allowed_in": "infrared", "gruneisen_parameter": 1.63, "slope_cm-1_per_GPa": 7.9, "kinetic_energy_and_motion": "O 90%; stretches Fe–O"}, {"frequency_cm-1": 520, "symmetry": "Eu", "allowed_in": "infrared", "gruneisen_parameter": 1.45, "slope_cm-1_per_GPa": 7.4, "kinetic_energy_and_motion": "O 71%, Fe 29%; stretches Fe–O"}, {"frequency_cm-1": 525, "symmetry": "Eg", "allowed_in": "Raman", "gruneisen_parameter": 1.46, "slope_cm-1_per_GPa": 7.5, "kinetic_energy_and_motion": "O 72%, Fe 28%; stretches Fe–O"}, {"frequency_cm-1": 573, "symmetry": "A1g", "allowed_in": "Raman", "gruneisen_parameter": 1.23, "slope_cm-1_per_GPa": 6.9, "kinetic_energy_and_motion": "O 89%; stretches Fe–O"}, {"frequency_cm-1": 601, "symmetry": "Eu", "allowed_in": "infrared", "gruneisen_parameter": 1.16, "slope_cm-1_per_GPa": 6.8, "kinetic_energy_and_motion": "O 82%, Fe 18%; stretches Fe–O"}, {"frequency_cm-1": 603, "symmetry": "Eg", "allowed_in": "Raman", "gruneisen_parameter": 1.17, "slope_cm-1_per_GPa": 6.9, "kinetic_energy_and_motion": "O 82%, Fe 18%; stretches Fe–O"}, {"frequency_cm-1": 610, "symmetry": "A2g", "allowed_in": "neither Raman nor infrared", "gruneisen_parameter": 0.97, "slope_cm-1_per_GPa": 5.8, "kinetic_energy_and_motion": "O 92%; stretches Fe–O"}, {"frequency_cm-1": 666, "symmetry": "A1u", "allowed_in": "neither Raman nor infrared", "gruneisen_parameter": 0.76, "slope_cm-1_per_GPa": 4.9, "kinetic_energy_and_motion": "O 98%; stretches Fe–O"}, {"frequency_cm-1": 760, "symmetry": "A2g", "allowed_in": "neither Raman nor infrared", "gruneisen_parameter": 0.77, "slope_cm-1_per_GPa": 5.7, "kinetic_energy_and_motion": "O 95%; stretches Fe–O"}, {"frequency_cm-1": 803, "symmetry": "A2u", "allowed_in": "infrared", "gruneisen_parameter": 0.73, "slope_cm-1_per_GPa": 5.7, "kinetic_energy_and_motion": "O 92%; stretches Fe–O"}], "bulk_modulus_GPa": 102, "percent_change_of_axes_for_1_percent_of_volume": {"a": 0.26, "c": 0.48}}, "structure": {"cell": {"a": 5.421, "c": 7.698}, "sites": [["Ba", "1a", 0, 0, 0], ["Ca", "1b", 0, 0, 0.5], ["Fe", "4h", "1/3", "2/3", 0.2402], ["O", "2c", "1/3", "2/3", 0], ["O", "6k", 0.3319, 0, 0.3029]], "relaxed_in": "r²SCAN+U (U = 2.5 eV on Fe)", "starting_structure": "a measured one from the Crystallography Open Database"}, "ground_state": {"method": "r²SCAN+U", "program": "dft", "energy_above_hull_meV_per_atom": 0, "magnetic_order": "antiferromagnetic"}, "notes_on_the_results": {"notes": ["A separate calculation of its harmonic spectrum, by frozen waves, found no imaginary mode at its own wavevectors."]}, "run_times": {"this_property": ["r²SCAN+U relaxation in a fixed cell, 5 runs (14 atoms, 245 k-points, spin-polarised): from 10 s (1 step) to 25 s (4 steps) on 16 vCPUs (AMD EPYC), summing to 97 s.", "r²SCAN+U finite-difference Γ-point phonons with their ground state, 3 runs (14 atoms, 48 k-points, spin-polarised): 75 to 90 s each on 16 vCPUs (AMD EPYC), summing to 4.2 min.", "Together these used 92 vCPU-minutes."]}}